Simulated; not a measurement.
{"material": "Ir(001) on Y₂O₃(110) (bixbyite structure)", "family": "metal films on oxides and halides", "design": {"metal": "Ir(001)", "substrate": "Y2O3(110)"}, "interface": "Ir(001) on Y₂O₃(110) (bixbyite structure)", "metal_structure": "fcc", "model": "A clean film on a clean face, at 0 K. It is strained to a common cell with at least six of its atoms to a layer, and never to a smaller one or a multiple of that, even where the two lattices match, so it usually meets the face at many different sites. The work of adhesion is the work to part them, or twice the metal's surface energy if that is less. The contact angle follows from it by the Young–Dupré equation.", "method": "r²SCAN+rVV10 with PAW at 450 eV, in the DFT code. The learned potential PET-MAD searched for the face's reconstruction and the film's placing, and DFT relaxed the lowest that it found, with the ceramic's lower half held and the film's outer layers rigid. There is no dipole correction. Each material's crystal and surface energy, and an insulator's band edges, were calculated once beforehand, and aren't among this design's timed runs.", "check_against_measurements": {"summary": "The work of adhesion was compared with published wetting, mostly read at second hand (Harding 1970, Ogino 1973, Li 1992, Gladkikh 2015, and others). Nearly all is of liquid drops, whose works were divided by 0.78, the median ratio of the liquids' measured tensions to the calculated surface energies. On 46 pairs, changes were 0.73 J/m² off, against 0.84 for predicting none, but changes of substrate alone were no better than predicting none, and Fe, Co and Ni on silica came out about 1 J/m² too low. So the least change is supported only for a change of metal. A single contact angle, fitted to all pairs, does better, at 0.60. Pairs that reacted in the laboratory were left out, though some are allowed here, such as Ti on MgO. The angle was not scored, and the height and the barrier are unchecked. Three pairs that were found later, on Y₂O₃ and BaTiO₃, were missed by 0.4 to 0.6 J/m², and leave those figures nearly as they are. Only 16 of the listed crystals were compared, so the rest are unchecked, as are films of Sb, Bi and compounds.", "properties": {"work of adhesion": {"bar": "missed, with an error in a change of 0.73 J/m² where at most 0.45 was allowed, and 73% of signs right where 80% were needed", "least_change_taken_as_resolved": "0.8 J/m²"}}, "failed": {"a work of adhesion's change between two substrates": "an error in a change of 0.68 J/m², against a bar of 0.45 and 0.60 for predicting no change"}}, "warnings": ["To fit the cell, the film is strained by over 7% in one direction, far more than a thick film would hold. The work to part is that strained film's, while the metal's surface energy, which sets the contact angle and caps the work of adhesion, is the unstrained one."], "caution": "Some of these results are doubtful; see the notes after them.", "work_of_adhesion_J_per_m2": 2.06, "work_to_part_J_per_m2": 2.06, "work_to_part_before_sides_relax_J_per_m2": 2.94, "work_to_part_by_PET_MAD_J_per_m2": 1.77, "given_back_as_sides_relax_J_per_m2": {"film": 0.5, "ceramic": 0.38}, "contact_angle_degrees": 115, "metal_surface_energy_J_per_m2": 3.55, "ceramic_surface_energy_mean_of_both_faces_J_per_m2": 1.51, "first_layer_above_highest_ceramic_atom_angstrom": 2.26, "first_layer_to_nearest_ceramic_atom": {"Ir–O": {"least_angstrom": 1.94, "mean_angstrom": 2.88, "film_atoms": 11, "film_atoms_near_the_least": 5, "near_means_within_angstrom": 0.35}, "Ir–Y": {"least_angstrom": 2.79, "mean_angstrom": 3.16, "film_atoms": 11, "film_atoms_near_the_least": 5, "near_means_within_angstrom": 0.35}}, "in_the_top_angstrom_of_a_cell_of_the_bare_face": "6 O and 4 Y", "area_angstrom2": 79.2, "film_principal_strains": [0.0708, -0.0853], "angle_as_laid_between_film_shortest_in_plane_bond_and_face_shortest_repeat_degrees": 15.8, "k_mesh": [3, 3, 1], "electron_barrier_with_HSE06_edges_eV": 2.57, "ceramic_HSE06_gap_on_its_mesh_eV": 5.69, "barrier_range_over_the_middle_atoms_eV": 0.36, "barrier_definition": "The bulk's HSE06 conduction edge, lined up on the electrostatic potential at the slab's middle atoms, less the slab's r²SCAN+rVV10 Fermi level. The range is the span of those atoms' line-ups. That span is between single sites of a thin, relaxed slab, and isn't the mean's error. In 173 test designs the innermost atoms alone moved the mean by at most about 0.25 eV.", "bulk_HSE06_and_r2SCAN_edges_seconds_on_16_CPUs": 275, "structure_relaxed_by_PET_MAD": {"cell_angstrom": [[-3.055, 8.641, 0.0], [-9.165, 0.0, 0.0], [0.0, 0.0, 32.807]], "elements": ["O", "Y", "O", "O", "Y", "Y", "O", "O", "Y", "O", "Y", "O", "O", "O", "Y", "Y", "O", "O", "O", "Y", "O", "Y", "O", "O", "Y", "Y", "O", "O", "Y", "O", "Y", "O", "O", "O", "Y", "Y", "O", "O", "O", "Y", "O", "Y", "O", "O", "Y", "Y", "O", "O", "Y", "O", "Y", "O", "O", "O", "Y", "Y", "O", "O", "O", "Y", "O", "Y", "O", "O", "Y", "Y", "O", "O", "Y", "O", "Y", "O", "O", "O", "Y", "Y", "O", "O", "O", "Y", "Ir", "Ir", "Ir", "Ir", "Ir", "Ir", "Ir", "Ir", "Ir", "Ir", "Ir", "Ir", "Ir", "Ir", "Ir", "Ir", "Ir", "Ir", "Ir", "Ir", "Ir", "Ir", "Ir", "Ir", "Ir", "Ir", "Ir", "Ir", "Ir", "Ir", "Ir", "Ir", "Ir", "Ir", "Ir", "Ir", "Ir", "Ir", "Ir", "Ir", "Ir", "Ir", "Ir", "Ir"], "positions_angstrom": [[-3.92, 4.39, 5.5], [-7.374, 8.434, 5.7], [-6.876, 6.312, 5.565], [-9.703, 2.736, 5.732], [-4.6, 6.423, 5.876], [-7.662, 2.129, 5.909], [-5.504, 1.663, 5.784], [-2.401, 6.682, 6.081], [-1.822, 4.477, 6.059], [-5.33, 8.624, 6.123], [-4.784, 3.307, 7.224], [-8.303, 0.817, 7.447], [-8.297, 7.821, 7.514], [-7.094, 3.423, 7.501], [-7.466, 5.655, 7.609], [-1.335, 1.385, 7.526], [-9.658, 5.267, 7.75], [-5.146, 5.54, 7.792], [-2.595, 3.245, 7.749], [-10.524, 7.386, 7.859], [-2.322, 0.101, 9.156], [-7.428, 2.013, 9.287], [-5.114, 2.201, 9.238], [-2.597, 6.333, 9.424], [-4.58, 0.002, 9.524], [-1.542, 4.313, 9.504], [-9.64, 2.306, 9.548], [-7.107, 6.431, 9.734], [-4.792, 6.62, 9.734], [-9.907, 8.563, 9.817], [-1.72, 1.218, 11.097], [-9.642, 5.394, 11.198], [-7.105, 3.055, 11.22], [-2.582, 3.374, 11.29], [-10.891, 7.281, 11.364], [-4.781, 2.96, 11.364], [-5.115, 5.175, 11.445], [-3.914, 0.801, 11.519], [-3.914, 7.835, 11.528], [-7.44, 5.26, 11.606], [-6.951, 0.017, 12.937], [-10.502, 4.176, 12.985], [-0.716, 1.919, 13.021], [-6.847, 6.804, 13.176], [-7.632, 2.173, 13.261], [-4.582, 6.474, 13.223], [-2.322, 6.159, 13.323], [-5.368, 2.393, 13.502], [-4.76, 0.15, 13.514], [-8.32, 4.323, 13.595], [-10.888, 7.722, 14.849], [-5.282, 5.122, 14.964], [-2.23, 3.506, 14.942], [-4.052, 7.797, 14.986], [-1.318, 1.353, 15.12], [-7.46, 5.708, 15.134], [-3.529, 0.935, 15.296], [-8.132, 1.305, 15.336], [-8.692, 7.603, 15.336], [-4.4, 3.092, 15.378], [-8.426, 4.463, 16.753], [-4.428, 6.364, 16.711], [-11.23, 6.509, 16.677], [-5.572, 2.046, 17.021], [-1.527, 4.353, 16.898], [-7.653, 8.644, 17.101], [-6.625, 6.646, 17.119], [-0.965, 2.189, 17.218], [-7.772, 2.384, 17.294], [-3.752, 4.245, 17.355], [-7.872, 5.626, 18.698], [-3.603, 1.038, 18.923], [-4.005, 7.708, 18.33], [-8.827, 7.684, 18.83], [-4.626, 3.027, 18.92], [-11.033, 7.367, 18.748], [-8.129, 1.042, 19.035], [-10.133, 5.138, 18.918], [-6.721, 3.714, 18.934], [-1.353, 0.989, 19.001], [-16.435, 13.853, 21.383], [-14.97, 11.627, 21.565], [-13.294, 9.447, 21.753], [-14.708, 15.93, 21.624], [-21.024, 13.583, 22.152], [-18.798, 12.747, 20.911], [-15.923, 9.292, 21.03], [-18.372, 15.393, 20.999], [-13.867, 13.685, 20.738], [-19.911, 9.815, 21.059], [-21.086, 16.352, 20.966], [-16.615, 15.981, 23.431], [-14.746, 13.768, 23.421], [-13.061, 11.565, 23.443], [-11.399, 9.114, 23.505], [-19.427, 16.302, 23.083], [-18.538, 13.959, 23.236], [-16.826, 12.007, 23.456], [-15.169, 9.896, 23.501], [-21.964, 15.601, 23.437], [-19.629, 11.602, 23.04], [-17.986, 9.607, 22.882], [-16.631, 14.173, 25.39], [-14.965, 11.816, 25.39], [-13.298, 9.459, 25.39], [-14.687, 15.744, 25.39], [-20.242, 14.958, 25.39], [-18.575, 12.602, 25.39], [-16.909, 10.245, 25.39], [-18.298, 16.529, 25.39], [-13.021, 13.387, 25.39], [-20.52, 11.03, 25.39], [-21.908, 17.315, 25.39], [-16.492, 16.137, 27.307], [-14.826, 13.78, 27.307], [-13.16, 11.423, 27.307], [-11.493, 9.066, 27.307], [-20.103, 16.922, 27.307], [-18.436, 14.565, 27.307], [-16.77, 12.209, 27.307], [-15.104, 9.852, 27.307], [-22.047, 15.351, 27.307], [-20.381, 12.994, 27.307], [-18.714, 10.638, 27.307]]}, "structure_relaxed_by_DFT": {"cell_angstrom": [[-3.055, 8.641, 0.0], [-9.165, 0.0, 0.0], [0.0, 0.0, 32.807]], "elements": ["O", "Y", "O", "O", "Y", "Y", "O", "O", "Y", "O", "Y", "O", "O", "O", "Y", "Y", "O", "O", "O", "Y", "O", "Y", "O", "O", "Y", "Y", "O", "O", "Y", "O", "Y", "O", "O", "O", "Y", "Y", "O", "O", "O", "Y", "O", "Y", "O", "O", "Y", "Y", "O", "O", "Y", "O", "Y", "O", "O", "O", "Y", "Y", "O", "O", "O", "Y", "O", "Y", "O", "O", "Y", "Y", "O", "O", "Y", "O", "Y", "O", "O", "O", "Y", "Y", "O", "O", "O", "Y", "Ir", "Ir", "Ir", "Ir", "Ir", "Ir", "Ir", "Ir", "Ir", "Ir", "Ir", "Ir", "Ir", "Ir", "Ir", "Ir", "Ir", "Ir", "Ir", "Ir", "Ir", "Ir", "Ir", "Ir", "Ir", "Ir", "Ir", "Ir", "Ir", "Ir", "Ir", "Ir", "Ir", "Ir", "Ir", "Ir", "Ir", "Ir", "Ir", "Ir", "Ir", "Ir", "Ir", "Ir"], "positions_angstrom": [[-3.92, 4.39, 5.5], [-7.374, 8.434, 5.7], [-6.876, 6.312, 5.565], [-9.703, 2.736, 5.732], [-4.6, 6.423, 5.876], [-7.662, 2.129, 5.909], [-5.504, 1.663, 5.784], [-2.401, 6.682, 6.081], [-1.822, 4.477, 6.059], [-5.33, 8.624, 6.123], [-4.784, 3.307, 7.224], [-8.303, 0.817, 7.447], [-8.297, 7.821, 7.514], [-7.094, 3.423, 7.501], [-7.466, 5.655, 7.609], [-1.335, 1.385, 7.526], [-9.658, 5.267, 7.75], [-5.146, 5.54, 7.792], [-2.595, 3.245, 7.749], [-10.524, 7.386, 7.859], [-2.322, 0.101, 9.156], [-7.428, 2.013, 9.287], [-5.114, 2.201, 9.238], [-2.597, 6.333, 9.424], [-4.58, 0.002, 9.524], [-1.542, 4.313, 9.504], [-9.64, 2.306, 9.548], [-7.107, 6.431, 9.734], [-4.792, 6.62, 9.734], [-9.907, 8.563, 9.817], [-1.72, 1.218, 11.097], [-9.642, 5.394, 11.198], [-7.105, 3.055, 11.22], [-2.582, 3.374, 11.29], [-10.891, 7.281, 11.364], [-4.781, 2.96, 11.364], [-5.115, 5.175, 11.445], [-3.914, 0.801, 11.519], [-3.914, 7.835, 11.528], [-7.44, 5.26, 11.606], [-6.957, 0.019, 12.922], [-10.499, 4.176, 12.971], [-0.715, 1.918, 13.009], [-6.85, 6.809, 13.163], [-7.636, 2.173, 13.248], [-4.584, 6.474, 13.216], [-2.324, 6.156, 13.315], [-5.375, 2.391, 13.49], [-4.769, 0.153, 13.507], [-8.317, 4.322, 13.583], [-10.899, 7.728, 14.833], [-5.286, 5.12, 14.944], [-2.234, 3.503, 14.911], [-4.062, 7.796, 14.967], [-1.321, 1.351, 15.11], [-7.459, 5.718, 15.114], [-3.53, 0.938, 15.268], [-8.143, 1.298, 15.312], [-8.703, 7.603, 15.311], [-4.397, 3.094, 15.358], [-8.435, 4.476, 16.713], [-4.441, 6.364, 16.699], [-11.247, 6.516, 16.646], [-5.576, 2.049, 16.982], [-1.532, 4.366, 16.852], [-7.654, 8.644, 17.075], [-6.635, 6.641, 17.087], [-0.959, 2.219, 17.177], [-7.776, 2.399, 17.249], [-3.75, 4.246, 17.32], [-7.89, 5.626, 18.651], [-3.587, 1.054, 18.845], [-4.014, 7.776, 18.254], [-8.853, 7.682, 18.774], [-4.632, 3.02, 18.871], [-11.058, 7.401, 18.693], [-8.13, 1.044, 18.985], [-10.137, 5.147, 18.873], [-6.728, 3.721, 18.872], [-1.352, 1.046, 18.964], [-16.432, 13.845, 21.349], [-14.936, 11.613, 21.501], [-13.293, 9.439, 21.725], [-14.727, 15.93, 21.589], [-21.035, 13.606, 22.109], [-18.782, 12.721, 20.864], [-15.937, 9.28, 20.984], [-18.39, 15.367, 20.941], [-13.861, 13.697, 20.69], [-19.882, 9.812, 20.999], [-21.078, 16.336, 20.927], [-16.636, 15.972, 23.343], [-14.719, 13.749, 23.321], [-13.064, 11.572, 23.377], [-11.344, 9.114, 23.412], [-19.439, 16.303, 23.034], [-18.524, 13.95, 23.134], [-16.805, 12.003, 23.418], [-15.163, 9.908, 23.422], [-21.968, 15.624, 23.365], [-19.652, 11.601, 22.957], [-17.962, 9.64, 22.787], [-16.627, 14.174, 25.332], [-14.961, 11.817, 25.332], [-13.294, 9.461, 25.332], [-14.683, 15.745, 25.332], [-20.238, 14.96, 25.332], [-18.571, 12.603, 25.332], [-16.905, 10.246, 25.332], [-18.293, 16.531, 25.332], [-13.016, 13.388, 25.332], [-20.515, 11.032, 25.332], [-21.904, 17.316, 25.332], [-16.488, 16.138, 27.25], [-14.822, 13.781, 27.25], [-13.155, 11.424, 27.25], [-11.489, 9.068, 27.25], [-20.099, 16.923, 27.25], [-18.432, 14.567, 27.25], [-16.766, 12.21, 27.25], [-15.099, 9.853, 27.25], [-22.043, 15.352, 27.25], [-20.376, 12.996, 27.25], [-18.71, 10.639, 27.25]]}, "notes_on_the_results": {"warnings": ["The first layer's atoms have moved sideways against one another by 0.8 Å in rms, so that layer has turned or rearranged under the rest of the film, and the results are for that structure. In PET-MAD this placing takes 1.77 J/m² to part, against a median of 1.56 for all 16."]}, "run_times": ["search of a film's placings with PET-MAD (124 atoms): 209 s on 16 vCPUs (Intel Xeon).", "r²SCAN+rVV10 relaxation of a slab, 6 runs (44 to 124 atoms): 37 to 878 s each on 16 vCPUs (AMD EPYC, Intel Xeon).", "r²SCAN+rVV10 levels of a slab (124 atoms): 133 s on 16 vCPUs (AMD EPYC)."]}